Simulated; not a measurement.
{"formula": "ZnIn2TeSe3", "space_group": "P1", "property": "point defect", "of": {"defect": "Te vacancy"}, "method": {"name": "HSE06 supercell at one k-point, with the atoms held where r²SCAN+rVV10 left them after a search in PBEsol, and corrected for its size", "program": "VASP 6.6.1, with our DFT code for the band gap and the permittivities, and pydefect 0.10.1 for the correction", "known_error": "Seven anion vacancies' levels were 0.5 eV from measured ones on average."}, "notes": ["Charges from +2 to −4 were calculated, in a supercell of 49 atoms whose images lie 11.0 Å apart. There, at one mean-value k-point, away from Γ, VASP relaxed 19 defect structures with PBEsol, and then, with r²SCAN+rVV10, the best at each charge that the defect held. A relaxation stops, often at its first step in the second functional, once it is predicted to gain under 4 meV more in the first or 8 meV in the second, and that gain is counted. One that runs out of steps may have up to 50 meV left. The size correction (after Kumagai and Oba) uses a static permittivity of 10.3 to 11.1 by axis.", "The remaining notes are on the crystal's structure and ground state.", "The gap in r²SCAN+rVV10 is typically 20 to 30% too narrow, by our tests."], "structure": {"cell": {"a": 5.817, "b": 5.836, "c": 7.105, "alpha": 113.3, "beta": 113.18, "gamma": 90.82}, "sites": [["Zn", "1a", 0, 0, 0], ["In", "1a", 0.2588, 0.7745, 0.5139], ["In", "1a", 0.4881, 0.5154, 0.0026], ["Te", "1a", 0.8619, 0.3536, 0.2822], ["Se", "1a", 0.0892, 0.1414, 0.7466], ["Se", "1a", 0.385, 0.9214, 0.26], ["Se", "1a", 0.6464, 0.6243, 0.7455]], "relaxed_in": "r²SCAN+rVV10", "starting_structure": "a calculated one from the Open Quantum Materials Database"}, "values": {"host_band_gap_eV": 1.66, "stable_charges": [2, 0], "transition_levels": [{"charges": "+2/0", "above_valence_band_eV": 0.4, "below_conduction_band_eV": 1.25}]}, "ground_state": {"method": "r²SCAN+rVV10", "program": "our DFT code", "energy_above_hull_meV_per_atom": 9, "magnetic_order": "none"}, "notes_on_the_results": {"notes": ["VASP then ran HSE06 on five of the defect's structures and on the perfect cell, with the atoms held. Those are the states that were stable in r²SCAN or might become so, and the hybrid hasn't tested any other charge. The valence-band top is the perfect cell's highest level, moved by r²SCAN's step from its k-point to the true top, and the gap of 1.7 eV is HSE06's by our DFT code. These values leave out spin–orbit coupling, which narrows the ground state's gap by 0.10 eV.", "As the Fermi level rises through the gap, the defect's charge goes from +2 to 0. (+2/0) lies 0.40 eV above the valence-band top and 1.25 eV below the conduction-band bottom. It takes more than one electron at once (negative U), and there the charge +1 lies 0.48 eV higher. No negative state was found to be stable in the gap (though the crossing (0/−1) lies only 0.28 eV inside the conduction band).", "Counting from the valence-band top, the study from r²SCAN+rVV10's energies, in the same gap, has (+2/0) at 0.22 eV.", "At a charge of +2, its nearest Zn (at first 2.64 Å away) moves about 0.6 Å outwards, and its 2 nearest In (at first 2.78 Å away) move about 0.65 Å outwards. At a charge of 0, its nearest Zn (at first 2.64 Å away) moves about 0.55 Å outwards, and its 2 nearest In (at first 2.78 Å away) move about 0.5 Å inwards."]}, "run_times": {"this_property": ["Our DFT code, r²SCAN single point (7 atoms, 4×4×4 k-mesh): 17 s on 4 vCPUs (AMD EPYC).", "Our DFT code, r²SCAN single point (7 atoms, 240 k-points): 18 s on 16 vCPUs (AMD EPYC).", "Our DFT code, r²SCAN single point with band energies (7 atoms, 4×4×4 k-mesh, bands at 196 k-points): 18 s on 16 vCPUs (AMD EPYC).", "Our DFT code, r²SCAN single point with band energies (7 atoms, 4×4×4 k-mesh, bands at 7 k-points): 17 s on 4 vCPUs (AMD EPYC).", "Our DFT code, HSE06 single point with band energies (7 atoms, 100 k-points, bands at 2 k-points): 4.0 min on 16 vCPUs (AMD EPYC).", "Our DFT code, r²SCAN single point with band energies (7 atoms, 100 k-points, bands at 4 k-points): 18 s on 4 vCPUs (AMD EPYC).", "Our DFT code, r²SCAN DFPT Γ-point phonons, permittivity and Born charges with their ground state (7 atoms, 150 k-points, 648-point k-mesh for the density and further k-points of its own for the field's response): 4.7 min on 16 vCPUs (AMD EPYC).", "pydefect, finite-size charge corrections, 26 runs: 2 to 4 s each on 4 vCPUs, summing to 57 s.", "Its runs, timed or not, include those on the perfect crystal, and the semilocal search for the defect's structures."]}}